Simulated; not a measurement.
{"material": "amorphous As₃₉Ge₃₀Se₃₁", "nominal_atomic_percent": {"As": 39.0, "Ge": 30.0, "Se": 31.0}, "how_its_cells_were_made": "A learned potential (a NEP) cooled 6 melts of about 100 atoms (starting temperature 1200 K) at 0.7 K/ps, under 0.3 GPa, and another, PET-MAD, annealed them. VASP, in r²SCAN+rVV10 without spin, then relaxed each glass's atoms and volume at 0 K. The melts were cooled under a load, which was chosen to bring six trial glasses near their measured densities. So fast a quench leaves more disorder than a real glass has, and the composition may really crystallise or unmix.", "cells": 6, "density": {"method": "The volume that VASP's r²SCAN+rVV10 gave after the learned potential's quench.", "known_error": "It was about 4% under the measured density in 32 chalcogenide glasses and films.", "g_per_cm3": 4.68}, "thermal_conductivity": {"method": "Calculated by the harmonic theory of Allen and Feldman, in r²SCAN+rVV10 without spin, by our plane-wave PAW DFT code. That relaxed each cell's atoms again at its volume, to 0.003 eV/Å, and found its force constants by perturbation theory, at 300 eV and Γ. They were interpolated to 4×4×4 wavevectors, with the long-ranged forces of the Born charges. Those forces are left out in cells 2, 3 and 4, and the levels there are smeared by 0.05 eV. A mode's diffusivity sums its couplings to the others by the heat flux, and we gave that sum's delta function a Gaussian's standard deviation of 0.44 to 0.49 meV, which is four spacings of the lower half of the modes. The modes have Bose–Einstein statistics, and the structure is frozen at every temperature. Anharmonicity, the long free paths of sound waves, any electrons' heat and a film's interfaces are left out.", "known_error": "It usually reads low, and it failed its check on changes. For about 35 chalcogenide glasses and films at room temperature, it gave a median of about 0.75 of the measured value, and 0.6 to 1.15 for eight in ten. Most bulk selenides read about 0.7, as did Ge₂Sb₂Te₅, the best-measured film, while one laboratory's films and two Te-rich glasses mostly read high. It followed the changes among bulk Ge–Ga–Se glasses, but among like tellurides it did worse than assuming none. Other temperatures are unchecked, and many such glasses soften or crystallise below 600 K.", "numerical_tests": "In tests on about ten chalcogenide cells, another k-point moved the value at 300 K by up to 4%, and the recommended 500 eV by about 1% at most. Leaving out the Born charges' forces lowered it by 2 to 6%. VASP's force constants, with our own sum, gave 7% more in one cell. Twice the atoms moved GeSe₂'s by −1 ± 3%.", "cautions": ["Some of these results are doubtful; see the notes after them."], "at_300_k_w_per_m_k": 0.185, "its_standard_error_over_the_cells": 0.002, "by_cell_at_300_k_w_per_m_k": {"1": 0.176, "2": 0.182, "3": 0.186, "4": 0.19, "5": 0.191, "6": 0.183}, "thermal_diffusivity_at_300_k_mm2_per_s": 0.126, "by_temperature_w_per_m_k": {"100 K": 0.164, "150 K": 0.176, "200 K": 0.181, "250 K": 0.183, "300 K": 0.185, "400 K": 0.186, "500 K": 0.187, "600 K": 0.187}, "notes_on_the_results": {"cautions": ["In cell 3, some interpolated modes away from Γ are imaginary, and are left out.", "Cell 2: Its response to a field was very uneven, or off by over 10% by the program's estimate, so it was run again without the field."]}}, "minimum_thermal_conductivity": {"method": "Cahill and Pohl's formula, for comparison, with the speeds of sound from Voigt's averages of VASP's r²SCAN+rVV10 elastic constants. For those a learned potential proposed how the ions follow a strain.", "known_error": "It reads high. For about 35 chalcogenides, the value at 300 K was a median 1.3 times the measured one, and 1.1 to 2.1 for eight in ten. Such cells' Young's moduli average about 14% under the measured ones, so the speeds are probably a little low.", "longitudinal_and_transverse_speeds_km_per_s": [2.83, 1.56], "at_300_k_w_per_m_k": 0.36, "at_high_temperature_w_per_m_k": 0.37}, "thermodynamics": {"method": "Our harmonic sums over the same r²SCAN+rVV10 modes of our DFT code, at constant volume.", "known_error": "They weren't checked against measurements. They leave out anharmonicity, expansion, the glass transition and the configurational entropy.", "heat_capacity_j_per_g_k": {"100 K": 0.22, "150 K": 0.268, "200 K": 0.292, "250 K": 0.305, "300 K": 0.312, "400 K": 0.32, "500 K": 0.323, "600 K": 0.326}, "vibrational_entropy_at_300_k_j_per_k_and_mole_of_atoms": 38.2, "zero_point_energy_mev_per_atom": 28.6}, "vibrations": {"method": "Our sums over the same harmonic r²SCAN+rVV10 modes and Allen–Feldman diffusivities of our DFT code, with the cells pooled. A participation ratio is 1 where all atoms share a mode's energy equally.", "known_error": "They weren't checked against measurements. In four cells of various glasses, VASP's wavenumbers agreed within about 5 cm⁻¹ (root mean square). So small a cell describes the lowest band poorly, and overstates a localised mode's participation ratio.", "columns": ["per cent of the modes", "their mean diffusivity in mm²/s", "per cent of the conductivity at 300 K", "their mean participation ratio at Γ", "per cent of the infrared intensity at Γ, by the Born charges of cells 1, 5 and 6"], "by_wavenumber_per_cm": {"0 to 20": [1.1, 0.81, 7.4, 0.29, 0.1], "20 to 40": [5.7, 0.384, 18.3, 0.47, 1.0], "40 to 60": [8.7, 0.271, 19.5, 0.46, 2.7], "60 to 80": [10.2, 0.217, 18.4, 0.46, 3.2], "80 to 100": [10.0, 0.165, 13.6, 0.49, 5.0], "100 to 120": [8.6, 0.125, 8.8, 0.46, 4.4], "120 to 140": [5.6, 0.074, 3.4, 0.35, 3.3], "140 to 160": [3.1, 0.03, 0.8, 0.17, 4.1], "160 to 180": [4.1, 0.032, 1.0, 0.17, 6.5], "180 to 200": [5.4, 0.026, 1.1, 0.17, 6.3], "200 to 220": [6.6, 0.026, 1.3, 0.17, 9.9], "220 to 240": [8.7, 0.031, 2.1, 0.2, 14.6], "240 to 260": [9.8, 0.032, 2.3, 0.22, 16.0], "260 to 280": [7.1, 0.026, 1.4, 0.16, 11.8], "280 to 300": [4.7, 0.015, 0.5, 0.09, 9.2], "300 to 320": [0.6, 0.008, 0.0, 0.05, 1.9]}}, "dielectric_response": {"method": "Perturbation theory in r²SCAN+rVV10 by our DFT code, on one shifted k-point, with the ions' part from the harmonic modes at Γ. One soft mode can dominate that part in a cell, so these are medians over cells 1, 5 and 6.", "known_error": "These weren't checked against measurements, and defect levels in a quenched cell's gap can inflate them. In 99 chalcogenide cells the electronic constant was a median 6% above that of a method in VASP, and the static one 9%. In cells 1, 5 and 6, the program warned that the k-points may be too few for this response.", "electronic_dielectric_constant": 11.8, "static_dielectric_constant": 18.2, "mean_born_charges_e": {"As": -0.11, "Ge": 1.86, "Se": -1.66}}, "run_times": ["r²SCAN+rVV10 relaxation, perturbation theory with a field and Allen–Feldman sums in our DFT code, 4 runs (97 to 103 atoms): 837 to 1,207 s each on 16 vCPUs (AMD EPYC).", "r²SCAN+rVV10 relaxation, perturbation theory and Allen–Feldman sums in our DFT code, 3 runs (97 to 103 atoms): 729 to 878 s each on 16 vCPUs (AMD EPYC)."]}